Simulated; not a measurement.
{"material": "amorphous SiO₂/largely crystalline HfO₂ with an oxide layer of 50% Be and 50% Nb, at 10.9×10¹⁴ cations/cm²", "family": "thinner and thicker dipole layers between amorphous silica and largely crystalline hafnia", "design": {"dopant": "Nb", "codopant": "Be", "share": 50, "cations": 12}, "added_cations_1e14_per_cm2": {"Be": 5.44, "Nb": 5.44}, "method": "Learned potentials made this structure. NEP89 quenched the two films, and PET-MAD relaxed them, and then, with every mass set to 25 u, melted the middle of the stack at 5000 K, held it at 3200 K for 4.5 ps, cooled it to 1400 K in 9 ps and then to 100 K, and relaxed it. r²SCAN at 500 eV (PAW, Γ point, dipole correction) then relaxed it for up to 12 steps, towards 0.12 eV/Å. Atoms tagged 0 stayed where the potentials put them, and those tagged 2 moved as one body. The undoped stacks' and crystalline oxides' values were calculated beforehand in the DFT code, with the same PAW files. A threshold shift is the vacuum step of a blank, which is the same stack with a layer of HfO₂, less this stack's. The blank's layer has as many cations as this one. What HSE06 adds to the blank is taken from a blank with eight. No cell was tested for whether bonds still join the silica to the hafnia.", "check_against_measurements": "At this dose the method failed its check. With La, Al and Y, mean shifts from the blank were 0.37 V off, where predicting no shift gives 0.29, though the three came out in the measured order. From the stack with no layer, which wasn't the check's zero, they were 0.20 V off. The measured values were interpolated or scaled from other doses, and the other elements and quantities are unchecked at this one. No measured shift was compared for Be. No measured shift was compared for Nb.", "limits": "There is no silicon channel, gate metal or fixed charge, and the layer was put at the interface by hand. The potentials have no explicit long-range electrostatics. PET-MAD's energies favour large dipoles more than r²SCAN's do, so it probably exaggerates differences between layers. The slab's free faces can set its gap. The melt's height is fixed by an assumed volume for each oxide, which the added thickness mostly repeats.", "note": "This is one small glass. Its step scatters from glass to glass by 0.6 to 1.2 V, depending on the layer, so only the mean of many is a prediction. A state's shares are as the DFT code divides it among the atoms, and another division would give other shares.", "zero_of_the_shifts": "The blank only adds HfO₂ to HfO₂, which should shift nothing, yet its vacuum step lies 0.41 ± 0.05 V from that of the stack with no layer, for an unknown cause. So the zero of these shifts is unsure by about that much, and those from the blank were mostly more negative than the measured ones. This layer's mean shift is negative from the blank and positive from the stack with no layer, so the calculation doesn't show which way it moves a threshold.", "threshold_shift_of_all_cells_V": {"mean": -0.128, "standard_error": 0.07, "cells": 126, "mean_from_the_stack_with_no_layer": 0.292}, "r2SCAN": {"vacuum_step_hafnia_less_silica_eV": -1.421, "slab_gap_eV": 2.9, "highest_filled_state_shares": {"O": 0.96, "Si": 0.0, "Hf": 0.04, "Nb": 0.0, "Be": 0.0}, "lowest_empty_state_shares": {"O": 0.3, "Si": 0.0, "Hf": 0.01, "Nb": 0.68, "Be": 0.0}, "threshold_shift_V": -0.355, "largest_force_left_eV_per_angstrom": 0.081, "dopants": {"Be": {"effective_coordination_number": 3.02, "oxygen_bond_angstrom": 1.561, "share_of_its_oxygens_on_Si": 0.31, "share_of_its_oxygens_on_Hf": 0.38}, "Nb": {"effective_coordination_number": 4.76, "oxygen_bond_angstrom": 1.926, "share_of_its_oxygens_on_Si": 0.19, "share_of_its_oxygens_on_Hf": 0.56}}, "Si_O_Si_bridges": 43, "oxygens_on_one_Si": 10, "O_O_bonds": 0}, "structure_from_the_learned_potentials": {"cell_angstrom": [10.5, 10.5, 30.0], "elements": "O Si O Si O O O O O O Si O Si O O O O Si O Si O O O Si O O Si O O O O Si Si Si O O Si O Si O O O O O O O Si Si Si O Si O Si Si O Si O O O O Si O Si Si O O O O O O Si O O Hf O O O O O O O Hf O O Hf O O Hf Hf Hf Hf O O O O O Hf O O O O O Hf O Hf Hf Hf O Hf O Hf Hf O O O Hf O Hf Hf O O O O Hf O O O O O O Hf O O Hf O O Hf O O Hf Hf O O O O O O Nb Be Be Be Nb O O O O O O Be O Nb O Be O Nb O O O O O O O Nb O O Nb Be", "tags": "100011000101101101011011100110011111000111001110001001111000010000000100112112122211122211122211212112212121122112112112212212222112221121122211111111111111111111111111111111111", "positions_angstrom": [[1.276, 3.181, 10.381], [8.499, 0.38, 6.541], [6.005, 5.307, 8.133], [9.253, 5.872, 7.076], [6.319, 6.659, 15.653], [6.938, 3.953, 10.097], [2.183, 1.842, 8.321], [8.112, 10.235, 7.984], [0.698, 2.908, 6.401], [6.329, 0.918, 9.953], [9.8, 2.844, 7.248], [0.404, 5.786, 9.899], [0.977, 1.85, 9.441], [5.594, 0.103, 7.514], [0.386, 5.053, 12.316], [8.45, 6.243, 10.74], [1.512, 9.627, 7.99], [5.897, 10.125, 10.938], [10.091, 1.973, 8.585], [9.69, 6.893, 9.846], [4.423, 4.041, 9.971], [7.318, 10.379, 5.529], [5.496, 5.133, 12.21], [4.375, 4.117, 11.586], [6.674, 10.03, 12.302], [7.854, 5.862, 6.243], [1.434, 7.113, 6.226], [1.726, 9.271, 11.925], [2.876, 8.244, 9.897], [1.994, 0.681, 5.961], [9.397, 4.352, 7.614], [3.172, 8.831, 11.36], [0.332, 9.666, 11.146], [0.334, 4.44, 10.824], [9.812, 7.358, 13.48], [1.778, 6.601, 13.779], [5.011, 2.874, 6.326], [5.503, 6.865, 6.025], [4.252, 7.87, 6.033], [6.334, 9.09, 9.703], [3.713, 7.587, 12.235], [0.784, 0.488, 10.287], [9.069, 6.907, 8.339], [4.816, 9.271, 5.317], [10.233, 8.37, 10.295], [3.058, 4.935, 12.123], [8.072, 4.668, 10.991], [2.5, 8.381, 8.382], [2.096, 2.129, 6.717], [8.59, 2.023, 6.518], [3.17, 6.293, 13.03], [5.71, 4.23, 5.744], [5.738, 3.947, 9.009], [0.235, 6.048, 13.599], [7.849, 4.478, 12.635], [3.956, 2.021, 13.591], [9.363, 3.788, 10.641], [1.685, 7.072, 7.846], [0.053, 6.23, 6.108], [9.991, 10.393, 6.234], [1.025, 9.971, 6.46], [2.544, 3.862, 18.134], [6.66, 10.376, 8.696], [6.28, 5.552, 6.532], [3.852, 8.416, 7.5], [5.303, 1.534, 5.444], [3.381, 3.003, 6.292], [5.571, 2.79, 7.87], [1.128, 8.597, 5.631], [9.775, 10.07, 12.264], [5.718, 0.02, 5.891], [2.946, 6.941, 5.541], [8.368, 6.588, 17.587], [4.326, 0.064, 16.342], [6.39, 9.222, 22.863], [3.958, 1.856, 16.939], [1.602, 7.791, 17.765], [6.388, 3.975, 22.864], [4.572, 2.608, 12.193], [8.14, 3.649, 24.675], [8.14, 8.9, 24.676], [4.638, 5.089, 23.158], [2.507, 9.758, 19.14], [1.138, 0.341, 21.092], [9.394, 2.601, 17.718], [9.889, 9.223, 22.859], [1.146, 1.207, 24.623], [8.139, 10.338, 23.149], [7.279, 2.787, 20.89], [4.315, 4.183, 19.282], [9.182, 7.463, 19.133], [9.892, 1.248, 22.668], [4.64, 1.207, 24.622], [2.886, 3.976, 22.865], [3.337, 2.601, 20.099], [8.958, 2.302, 19.781], [4.64, 10.337, 23.15], [2.362, 10.119, 16.49], [1.137, 3.647, 24.683], [2.547, 5.533, 16.227], [7.779, 3.589, 17.631], [6.389, 6.499, 22.673], [2.888, 7.753, 24.254], [7.545, 1.568, 13.857], [2.888, 2.5, 24.25], [6.326, 6.286, 20.608], [9.889, 2.502, 24.251], [6.018, 5.581, 18.813], [3.627, 8.114, 18.559], [1.135, 8.9, 24.677], [1.139, 5.088, 23.157], [9.86, 0.478, 20.26], [5.081, 7.898, 20.041], [2.892, 1.253, 22.662], [5.917, 2.858, 19.664], [1.467, 5.648, 18.09], [4.635, 3.647, 24.678], [6.31, 9.493, 19.877], [6.979, 5.265, 17.095], [9.892, 3.972, 22.864], [8.132, 1.21, 24.62], [0.101, 6.172, 19.448], [1.145, 6.46, 24.626], [1.138, 10.339, 23.149], [7.926, 0.078, 20.892], [2.894, 6.503, 22.67], [2.888, 9.227, 22.868], [9.889, 6.499, 22.673], [8.141, 6.459, 24.628], [4.937, 4.367, 17.058], [3.038, 0.798, 20.523], [6.387, 1.25, 22.664], [4.64, 8.897, 24.676], [6.39, 7.751, 24.254], [7.77, 4.766, 20.993], [0.196, 0.926, 18.339], [9.889, 7.755, 24.252], [4.745, 5.068, 21.062], [4.986, 9.794, 18.249], [6.387, 2.502, 24.248], [8.141, 5.089, 23.155], [4.639, 6.456, 24.632], [4.806, 10.476, 20.985], [3.238, 6.144, 19.007], [0.274, 0.226, 14.639], [4.032, 3.322, 14.57], [8.197, 0.973, 16.855], [6.318, 5.741, 13.827], [5.615, 7.964, 15.99], [3.555, 6.556, 15.708], [0.195, 4.054, 15.805], [3.39, 3.621, 16.372], [7.635, 9.21, 18.265], [6.172, 9.41, 15.899], [10.209, 9.178, 19.384], [1.516, 3.059, 15.486], [9.896, 9.16, 16.714], [9.986, 2.593, 13.027], [9.839, 9.878, 13.75], [2.379, 1.706, 13.216], [8.409, 3.128, 14.046], [7.162, 4.382, 15.015], [7.47, 0.025, 13.422], [4.263, 6.192, 14.282], [8.055, 9.746, 16.52], [4.146, 7.804, 16.529], [4.29, 9.992, 11.262], [4.496, 0.743, 14.419], [8.386, 9.461, 14.32], [7.671, 7.806, 20.416], [7.169, 7.191, 13.25], [9.572, 2.726, 15.544], [0.995, 9.651, 17.7], [10.201, 5.089, 14.78], [0.071, 4.21, 17.376], [0.788, 1.892, 14.165], [8.454, 7.972, 13.608]]}, "structure_after_r2SCAN": {"cell_angstrom": [10.5, 10.5, 30.0], "elements": "O Si O Si O O O O O O Si O Si O O O O Si O Si O O O Si O O Si O O O O Si Si Si O O Si O Si O O O O O O O Si Si Si O Si O Si Si O Si O O O O Si O Si Si O O O O O O Si O O Hf O O O O O O O Hf O O Hf O O Hf Hf Hf Hf O O O O O Hf O O O O O Hf O Hf Hf Hf O Hf O Hf Hf O O O Hf O Hf Hf O O O O Hf O O O O O O Hf O O Hf O O Hf O O Hf Hf O O O O O O Nb Be Be Be Nb O O O O O O Be O Nb O Be O Nb O O O O O O O Nb O O Nb Be", "tags": "100011000101101101011011100110011111000111001110001001111000010000000100112112122211122211122211212112212121122112112112212212222112221121122211111111111111111111111111111111111", "positions_angstrom": [[1.299, 3.146, 10.382], [8.499, 0.38, 6.541], [6.005, 5.307, 8.133], [9.253, 5.872, 7.076], [6.358, 6.436, 15.69], [6.963, 3.934, 10.071], [2.183, 1.842, 8.321], [8.112, 10.235, 7.984], [0.698, 2.908, 6.401], [6.339, 0.861, 9.992], [9.8, 2.844, 7.248], [0.418, 5.758, 9.897], [0.978, 1.823, 9.439], [5.594, 0.103, 7.514], [0.42, 4.986, 12.312], [8.474, 6.198, 10.746], [1.512, 9.627, 7.99], [5.945, 10.014, 10.927], [10.091, 1.973, 8.585], [9.702, 6.866, 9.846], [4.441, 3.978, 9.998], [7.318, 10.379, 5.529], [5.53, 4.934, 12.264], [4.387, 3.964, 11.615], [6.786, 9.846, 12.249], [7.854, 5.862, 6.243], [1.434, 7.113, 6.226], [1.771, 9.218, 11.922], [2.89, 8.215, 9.888], [1.994, 0.681, 5.961], [9.397, 4.352, 7.614], [3.206, 8.733, 11.368], [0.372, 9.629, 11.159], [0.358, 4.403, 10.813], [9.869, 7.245, 13.513], [1.83, 6.478, 13.819], [5.011, 2.874, 6.326], [5.503, 6.865, 6.025], [4.252, 7.87, 6.033], [6.341, 9.041, 9.64], [3.706, 7.444, 12.207], [0.789, 0.457, 10.29], [9.069, 6.907, 8.339], [4.816, 9.271, 5.317], [10.246, 8.336, 10.319], [3.084, 4.789, 12.168], [8.101, 4.617, 10.977], [2.5, 8.381, 8.382], [2.096, 2.129, 6.717], [8.59, 2.023, 6.518], [3.207, 6.162, 13.046], [5.71, 4.23, 5.744], [5.738, 3.947, 9.009], [0.289, 5.931, 13.628], [7.908, 4.369, 12.622], [4.005, 1.826, 13.606], [9.393, 3.748, 10.614], [1.685, 7.072, 7.846], [0.053, 6.23, 6.108], [9.991, 10.393, 6.234], [1.025, 9.971, 6.46], [2.592, 3.618, 18.159], [6.66, 10.376, 8.696], [6.28, 5.552, 6.532], [3.852, 8.416, 7.5], [5.303, 1.534, 5.444], [3.381, 3.003, 6.292], [5.571, 2.79, 7.87], [1.128, 8.597, 5.631], [9.857, 10.022, 12.324], [5.718, 0.02, 5.891], [2.946, 6.941, 5.541], [8.374, 6.374, 17.578], [4.394, -0.171, 16.337], [6.418, 8.973, 22.888], [4.008, 1.613, 16.941], [1.668, 7.55, 17.776], [6.415, 3.726, 22.89], [4.563, 2.439, 12.187], [8.168, 3.4, 24.701], [8.167, 8.652, 24.701], [4.665, 4.841, 23.183], [2.536, 9.507, 19.17], [1.156, 0.106, 21.108], [9.454, 2.376, 17.712], [9.916, 8.974, 22.885], [1.174, 0.958, 24.648], [8.166, 10.089, 23.175], [7.338, 2.517, 20.922], [4.364, 3.941, 19.312], [9.22, 7.254, 19.103], [9.919, 1.0, 22.694], [4.668, 0.958, 24.648], [2.914, 3.728, 22.89], [3.4, 2.342, 20.121], [9.002, 2.058, 19.76], [4.668, 10.088, 23.176], [2.436, 9.872, 16.508], [1.164, 3.398, 24.708], [2.617, 5.315, 16.245], [7.831, 3.332, 17.593], [6.417, 6.251, 22.698], [2.916, 7.504, 24.28], [7.608, 1.412, 13.794], [2.916, 2.251, 24.275], [6.381, 6.027, 20.632], [9.917, 2.254, 24.276], [6.086, 5.297, 18.845], [3.675, 7.873, 18.598], [1.162, 8.651, 24.702], [1.166, 4.839, 23.183], [9.895, 0.234, 20.255], [5.14, 7.644, 20.059], [2.919, 1.004, 22.688], [5.986, 2.602, 19.696], [1.525, 5.421, 18.096], [4.662, 3.398, 24.704], [6.344, 9.252, 19.901], [7.011, 5.014, 17.104], [9.92, 3.723, 22.889], [8.159, 0.961, 24.645], [0.124, 5.95, 19.418], [1.173, 6.211, 24.652], [1.165, 10.09, 23.175], [7.958, -0.14, 20.909], [2.921, 6.254, 22.696], [2.915, 8.979, 22.893], [9.916, 6.25, 22.698], [8.168, 6.21, 24.654], [4.99, 4.13, 17.06], [3.062, 0.55, 20.56], [6.415, 1.001, 22.689], [4.668, 8.648, 24.701], [6.417, 7.502, 24.28], [7.811, 4.503, 21.026], [0.259, 0.682, 18.332], [9.917, 7.506, 24.277], [4.781, 4.825, 21.082], [5.026, 9.555, 18.273], [6.414, 2.253, 24.273], [8.168, 4.84, 23.181], [4.667, 6.208, 24.658], [4.826, 10.217, 21.012], [3.287, 5.894, 19.036], [0.308, 0.063, 14.727], [4.104, 3.118, 14.594], [8.325, 0.738, 16.788], [6.368, 5.571, 13.852], [5.664, 7.739, 16.035], [3.607, 6.351, 15.728], [0.228, 3.867, 15.797], [3.43, 3.383, 16.398], [7.698, 9.061, 18.299], [6.237, 9.174, 15.926], [10.277, 8.943, 19.398], [1.566, 2.883, 15.479], [9.946, 8.848, 16.75], [10.056, 2.46, 12.994], [9.901, 9.728, 13.797], [2.424, 1.493, 13.27], [8.472, 2.971, 13.987], [7.218, 4.191, 14.998], [7.543, -0.134, 13.39], [4.31, 6.06, 14.286], [8.13, 9.507, 16.529], [4.207, 7.567, 16.571], [4.353, 9.866, 11.315], [4.577, 0.544, 14.417], [8.433, 9.303, 14.312], [7.721, 7.554, 20.402], [7.219, 7.024, 13.28], [9.621, 2.574, 15.502], [1.056, 9.412, 17.708], [10.275, 4.948, 14.793], [0.126, 3.987, 17.37], [0.814, 1.717, 14.174], [8.496, 7.834, 13.599]]}, "run_times": ["melt and quench of 2 cells with the learned potential PET-MAD, 64 runs (177 atoms): 2,100 to 5,420 s each on 4 vCPUs (AMD EPYC, Intel Xeon).", "r²SCAN relaxation, 127 runs (177 atoms): 115 to 738 s each on 16 vCPUs (AMD EPYC, Intel Xeon).", "HSE06 single point, 4 runs (177 atoms): 435 to 541 s each on 16 vCPUs (AMD EPYC)."]}